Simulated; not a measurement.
{"formula": "ZrFe5P3", "space_group": "Pnma", "property": "magnetic ground state among collinear orders", "method": {"name": "r²SCAN", "program": "dft", "known_error": "On metals of V to Ni other than oxides and halides in our tests, it told rightly whether a magnet has a net moment or is an antiferromagnet in 82 of 96, made strong magnets' net moments 14% too large on average, and gave moments to 13 of 22 that have no magnetic order. Its competing phases and elements may have used one too. Put on one zero, their energies agreed within 0.13 meV per atom in nine of ten, but about one magnetic run in fifty ended in another state."}, "notes": ["The moments are spins alone, and a site's is that within a sphere whose radius is about 0.4 of its atom's shortest bond.", "A label such as Fe1 counts that element's sites, in the structure's order.", "r²SCAN puts the magnetic metals Cr, Fe and Co too low in energy beside many of their compounds, so one that has been made can seem unstable, most of all where that element is among its competing phases.", "Plain r²SCAN's moments in the antiferromagnetic metals that we tested were about right where the measured ones are large, but 1 to 2 μB too high where those are about 2 μB or less. Plain r²SCAN also gives moments, small or large, to many metals that have no magnetic order."], "caution": "Some of these results are doubtful; see the notes after them.", "values": {"magnetic_order": "antiferromagnetic", "kind_of_order_is_decided_in_this_method": true, "net_moment_μB_per_formula_unit": 0.0, "site_moments_μB": {"Zr": [0.11, -0.11, 0.05, -0.05], "Fe1": [2.39, -2.39, 2.23, -2.23], "Fe2": [2.0, -2.0, 1.9, -1.9], "Fe3": [0.58, -0.58, 0.08, -0.08], "Fe4": [1.3, -1.3, 1.2, -1.2], "Fe5": [2.76, -2.76, 2.39, -2.39]}, "list_of_orders": [{"order": "spins opposed in none of the Fe1–Fe2 pairs at 2.44 Å, none of the Fe3–Fe3 pairs at 2.56 Å, all of the Fe2–Fe3 pairs at 2.59 Å, none of the Fe3–Fe5 pairs at 2.61 Å and none of the Fe4–Fe4 pairs at 2.71 Å", "energy_meV_per_magnetic_atom": -1.4}, {"order": "parallel spins on Fe1, Fe2, Fe4 and Fe5 with Fe3 opposed", "energy_meV_per_magnetic_atom": 0}, {"order": "spins opposed in none of the Fe1–Fe2 pairs at 2.44 Å, all of the Fe3–Fe3 pairs at 2.56 Å, 3/4 of the Fe2–Fe3 pairs at 2.59 Å, half of the Fe3–Fe5 pairs at 2.61 Å and half of the Fe4–Fe4 pairs at 2.71 Å", "energy_meV_per_magnetic_atom": 3.1}, {"order": "spins opposed in all of the Fe1–Fe2 pairs at 2.44 Å, all of the Fe3–Fe3 pairs at 2.56 Å, all of the Fe2–Fe3 pairs at 2.59 Å, all of the Fe3–Fe5 pairs at 2.61 Å and all of the Fe4–Fe4 pairs at 2.71 Å", "energy_meV_per_magnetic_atom": 92}]}, "structure": {"cell": {"a": 11.786, "b": 3.591, "c": 10.334}, "sites": [["Zr", "4c", 0.2032, 0.25, 0.076], ["Fe", "4c", 0.1782, 0.25, 0.7777], ["Fe", "4c", 0.2033, 0.25, 0.3691], ["Fe", "4c", 0.4303, 0.25, 0.961], ["Fe", "4c", 0.4899, 0.25, 0.5934], ["Fe", "4c", 0.4857, 0.25, 0.2057], ["P", "4c", 0.1158, 0.25, 0.5698], ["P", "4c", 0.3745, 0.25, 0.7592], ["P", "4c", 0.3957, 0.25, 0.4066]], "relaxed_in": "r²SCAN", "starting_structure": "a calculated one from the Materials Cloud three-dimensional crystals database, as copied in the data set Massive Atomic Diversity"}, "ground_state": {"method": "r²SCAN", "program": "dft", "energy_above_hull_meV_per_atom": 15}, "notes_on_the_results": {"notes": ["By their coarse meshes of k-points, the list's energies can be several meV off.", "The crystal lies 15 meV per atom above another structure of this formula, one from our own calculations in space group P2_1/m.", "Spins are parallel out to 2.46 Å, and opposed in all of the Fe2–Fe3 pairs at 2.57 Å and in none of the Fe1–Fe4 pairs at 2.59 Å.", "This is the lowest state found from 98 collinear starts. The list's distances and energies, per magnetic atom, are from rougher runs with fewer k-points, on the structure relaxed from parallel spins. The order that ends lowest has none of Fe1–Fe2 at 2.44 Å, all of Fe2–Fe3 at 2.59 Å, none of Fe3–Fe5 at 2.61 Å and all of Fe4–Fe4 at 2.71 Å opposed. With the two compared states relaxed and with the full k-points, this state lies 11.7 meV per magnetic atom below the state whose large Fe spins are parallel. The list leaves out further states, from +3.6 up. The atoms that count as magnetic here are 9/10 of the Fe.", "In its magnetic order, a distortion shifts atoms by up to 0.06 Å, which is averaged out in the structure that is given."]}}